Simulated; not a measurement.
{"series": "surface segregation, as the crystal changes (dopant: In; its sublattice: cation sites; face: (110); cover: none)", "what_changes": "the crystal", "about": "These values are gathered from the members' own records, and the series may have further members that aren't given here. A pair of members is compared in the methods that have both. The methods disagree on it if two put it in opposite orders, each by more than any stated margin, and it's otherwise too close to tell if one is within that margin. Signs are counted likewise. A percentage is null where the mean size is within the margin. Agreement between methods doesn't show that they're right.", "quantities": [{"quantity": "the segregation energy from a deep layer to the lowest site in the outermost layer of the atoms that it replaces, with any cover left in place, in eV", "methods_and_checks": ["Plane-wave PAW DFT on slabs in the DFT code, with no zero-point terms. The structures were relaxed with r²SCAN+rVV10, and any other method is a single point on those. This sort of step missed our check against measurements. Against 6 measured segregation enthalpies on Si(001) and Ge(001), r²SCAN+rVV10 was off by 0.29 eV on average (53% of their mean size), and too low in 4. On the same structures the error was 0.30 eV (53%) in HSE06-D3(BJ), 0.26 eV (47%) in rev-vdW-DF2, 0.28 eV (51%) in RPBE. Of 9 differences over 0.3 eV between those cases, r²SCAN+rVV10 had the right sign in 8, and was off by 0.39 eV (72%) on average. The references are all one laboratory's, from growth that may not have reached equilibrium, and no compound was checked. RPBE has no dispersion term, so can put a state that dispersion binds, as it does a large adsorbed molecule, far too high. The methods' agreement is therefore also counted without it. "], "members": [{"member": "AlAs", "r²SCAN+rVV10": -0.34, "HSE06-D3(BJ)": -0.35, "rev-vdW-DF2": -0.39, "RPBE": -0.43, "ωB97M-V": -0.31}, {"member": "AlSb", "r²SCAN+rVV10": -0.3, "HSE06-D3(BJ)": -0.3, "rev-vdW-DF2": -0.33, "RPBE": -0.38, "ωB97M-V": -0.26}, {"member": "GaAs", "r²SCAN+rVV10": -0.22, "HSE06-D3(BJ)": -0.2, "rev-vdW-DF2": -0.22, "RPBE": -0.24, "ωB97M-V": -0.16}, {"member": "GaSb", "r²SCAN+rVV10": -0.19, "HSE06-D3(BJ)": -0.17, "rev-vdW-DF2": -0.19, "RPBE": -0.21}], "agreement": {"margin": 0.03, "all methods but RPBE": {"on_each_member's_sign": {"agree": 4, "disagree": 0}, "on_each_pair's_order": {"agree": 5, "disagree": 0, "too_close_to_tell": 1}}, "all methods": {"on_each_member's_sign": {"agree": 4, "disagree": 0}, "on_each_pair's_order": {"agree": 5, "disagree": 0, "too_close_to_tell": 1}}, "HSE06-D3(BJ) against r²SCAN+rVV10": {"on_each_member's_sign": {"agree": 4, "disagree": 0}, "on_each_pair's_order": {"agree": 5, "disagree": 0, "too_close_to_tell": 1}, "mean_difference": 0.0075, "mean_absolute_difference_as_percent_of_the_mean_size": 4.8, "mean_absolute_difference_in_changes_between_members_as_percent_of_their_mean_size": 20.8}, "rev-vdW-DF2 against r²SCAN+rVV10": {"on_each_member's_sign": {"agree": 4, "disagree": 0}, "on_each_pair's_order": {"agree": 5, "disagree": 0, "too_close_to_tell": 1}, "mean_difference": -0.02, "mean_absolute_difference_as_percent_of_the_mean_size": 7.6, "mean_absolute_difference_in_changes_between_members_as_percent_of_their_mean_size": 34.0}, "ωB97M-V against r²SCAN+rVV10": {"on_each_member's_sign": {"agree": 3, "disagree": 0}, "on_each_pair's_order": {"agree": 3, "disagree": 0}, "mean_difference": 0.0433, "mean_absolute_difference_as_percent_of_the_mean_size": 15.1, "mean_absolute_difference_in_changes_between_members_as_percent_of_their_mean_size": 25.0}, "RPBE against r²SCAN+rVV10": {"on_each_member's_sign": {"agree": 4, "disagree": 0}, "on_each_pair's_order": {"agree": 5, "disagree": 0, "too_close_to_tell": 1}, "mean_difference": -0.0525, "mean_absolute_difference_as_percent_of_the_mean_size": 20.0, "mean_absolute_difference_in_changes_between_members_as_percent_of_their_mean_size": 50.9}}}, {"quantity": "the segregation energy from a deep layer to the lowest site in the second outermost layer of the atoms that it replaces, with any cover left in place, in eV", "methods_and_checks": ["Plane-wave PAW DFT on slabs in the DFT code, with no zero-point terms. The structures were relaxed with r²SCAN+rVV10, and any other method is a single point on those. This sort of step missed our check against measurements. Against 6 measured segregation enthalpies on Si(001) and Ge(001), r²SCAN+rVV10 was off by 0.29 eV on average (53% of their mean size), and too low in 4. On the same structures the error was 0.30 eV (53%) in HSE06-D3(BJ), 0.26 eV (47%) in rev-vdW-DF2, 0.28 eV (51%) in RPBE. Of 9 differences over 0.3 eV between those cases, r²SCAN+rVV10 had the right sign in 8, and was off by 0.39 eV (72%) on average. The references are all one laboratory's, from growth that may not have reached equilibrium, and no compound was checked. RPBE has no dispersion term, so can put a state that dispersion binds, as it does a large adsorbed molecule, far too high. The methods' agreement is therefore also counted without it. "], "members": [{"member": "AlAs", "r²SCAN+rVV10": -0.05, "HSE06-D3(BJ)": -0.02, "rev-vdW-DF2": -0.08, "RPBE": -0.09, "ωB97M-V": -0.03}, {"member": "AlSb", "r²SCAN+rVV10": -0.05, "HSE06-D3(BJ)": -0.01, "rev-vdW-DF2": -0.08, "RPBE": -0.08, "ωB97M-V": -0.02}, {"member": "GaAs", "r²SCAN+rVV10": -0.11, "HSE06-D3(BJ)": -0.09, "rev-vdW-DF2": -0.13, "RPBE": -0.15, "ωB97M-V": -0.1}, {"member": "GaSb", "r²SCAN+rVV10": -0.11, "HSE06-D3(BJ)": -0.08, "rev-vdW-DF2": -0.12, "RPBE": -0.15}], "agreement": {"margin": 0.03, "all methods but RPBE": {"on_each_member's_sign": {"agree": 2, "disagree": 0, "too_close_to_tell": 2}, "on_each_pair's_order": {"agree": 4, "disagree": 0, "too_close_to_tell": 2}}, "all methods": {"on_each_member's_sign": {"agree": 2, "disagree": 0, "too_close_to_tell": 2}, "on_each_pair's_order": {"agree": 4, "disagree": 0, "too_close_to_tell": 2}}, "HSE06-D3(BJ) against r²SCAN+rVV10": {"on_each_member's_sign": {"agree": 2, "disagree": 0, "too_close_to_tell": 2}, "on_each_pair's_order": {"agree": 4, "disagree": 0, "too_close_to_tell": 2}, "mean_difference": 0.03, "mean_absolute_difference_as_percent_of_the_mean_size": 37.5, "mean_absolute_difference_in_changes_between_members_as_percent_of_their_mean_size": 25.0}, "rev-vdW-DF2 against r²SCAN+rVV10": {"on_each_member's_sign": {"agree": 4, "disagree": 0}, "on_each_pair's_order": {"agree": 4, "disagree": 0, "too_close_to_tell": 2}, "mean_difference": -0.0225, "mean_absolute_difference_as_percent_of_the_mean_size": 28.1, "mean_absolute_difference_in_changes_between_members_as_percent_of_their_mean_size": 29.2}, "ωB97M-V against r²SCAN+rVV10": {"on_each_member's_sign": {"agree": 1, "disagree": 0, "too_close_to_tell": 2}, "on_each_pair's_order": {"agree": 2, "disagree": 0, "too_close_to_tell": 1}, "mean_difference": 0.02, "mean_absolute_difference_as_percent_of_the_mean_size": 28.6, "mean_absolute_difference_in_changes_between_members_as_percent_of_their_mean_size": 33.3}, "RPBE against r²SCAN+rVV10": {"on_each_member's_sign": {"agree": 4, "disagree": 0}, "on_each_pair's_order": {"agree": 4, "disagree": 0, "too_close_to_tell": 2}, "mean_difference": -0.0375, "mean_absolute_difference_as_percent_of_the_mean_size": 46.9, "mean_absolute_difference_in_changes_between_members_as_percent_of_their_mean_size": 12.5}}}]}